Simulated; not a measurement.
{"formula": "K2HgTiO4", "space_group": "C2", "property": "relaxed structure and formation energy", "method": {"name": "r²SCAN", "program": "dft", "known_error": "On oxides and halides in our tests, it missed measured formation enthalpies by 0.07 eV per atom and volumes by 1% on average. Its competing phases and elements may have used any of our builds. Put on one zero, their energies agreed within 0.13 meV per atom in nine of ten, but about one magnetic run in fifty ended in another state."}, "notes": ["A learned potential took the relaxation's first steps, and DFT finished it. No distortion of lower symmetry was looked for, except any that an order of spins or orbitals brings, so the crystal may be unstable against one.", "The values with spin–orbit coupling rest on a further run, with no atom moved. All the others leave it out.", "The hull is built from a list of measured and predicted phases of these elements, in the same method. Most of those were relaxed by a learned potential and then loosely by DFT, which in a few left the potential's cell as it was.", "In our tests the cohesive energies of 22 transition metals missed by 0.4 eV per atom on average, and a compound carries its elements' errors in proportion.", "A label such as K1 counts that element's sites, in the structure's order.", "Our list of phases has no other structure of this formula, so none was compared.", "The gap in r²SCAN is typically 20 to 30% too narrow, by our tests."], "structure": {"cell": {"a": 8.646, "b": 7.246, "c": 6.002, "beta": 133.13}, "sites": [["K", "2a", 0, 0, 0], ["K", "2b", 0, 0.2111, 0.5], ["Hg", "2a", 0, 0.5183, 0], ["Ti", "2b", 0, 0.7019, 0.5], ["O", "4c", 0.1473, 0.5468, 0.4459], ["O", "4c", 0.1885, 0.8338, 0.8387]], "relaxed_in": "r²SCAN", "before_relaxation": {"source": "a calculated one from the Alexandria database", "space_group": "C2", "cell": {"a": 8.613, "b": 7.656, "c": 6.052, "beta": 133.06}, "sites": [["K", "2a", 0, 0, 0], ["K", "2b", 0, 0.2386, 0.5], ["Hg", "2a", 0, 0.5221, 0], ["Ti", "2b", 0, 0.7149, 0.5], ["O", "4c", 0.1508, 0.5669, 0.45], ["O", "4c", 0.1932, 0.8387, 0.8423]]}}, "values": {"formation_energy_eV_per_atom": -2.038, "energy_above_hull_meV_per_atom": 54, "cohesive_energy_eV_per_atom": 4.31, "band_gap_eV": 2.87, "gap_is_direct": false, "least_direct_gap_eV": 3.54, "density_g_per_cm3": 4.73, "volume_Å3_per_atom": 17.15, "magnetic_order": "none", "formation_energy_with_spin_orbit_eV_per_atom": -2.041, "band_gap_with_spin_orbit_eV": 2.84, "least_direct_gap_with_spin_orbit_eV": 3.51, "dimensions_of_bonding": 3, "is_polar": true, "nearest_neighbours_Å": {"Ti–O": 1.78, "Hg–O": 2.04, "K–O": 2.57}, "neighbours": {"K1": "6 O (2 at 2.57, 2 at 2.68 and 2 at 3.24 Å) [2 more O at 3.86 Å]", "K2": "8 O at 2.87 to 3.12 Å [distorted KO₈ triangular dodecahedron]", "Hg": "4 O (2 at 2.04 and 2 at 2.53 Å, the nearest two 168° apart) [HgO₄, with angles of 90, 96, 116 and 168°]", "Ti": "4 O (2 at 1.78 and 2 at 1.89 Å) [TiO₄ tetrahedron, angles 107 to 115°]", "O1": "1 Ti at 1.89 Å, 1 Hg at 2.04 Å (Ti–O–Hg 113°) and 3 K (1 at 2.57, 1 at 2.87 and 1 at 3.08 Å)", "O2": "1 Ti at 1.78 Å, 1 Hg at 2.53 Å and 4 K (1 at 2.68 and 3 at 3.03 to 3.24 Å)"}, "shortest_distances_of_other_pairs_Å": {"Hg–Ti": 3.28, "K–K": 3.37, "K–Hg": 3.45, "K–Ti": 3.48}, "lowest_mixture_of_other_formulas": [{"formula": "K2TiO3", "space_group": "Cmcm", "share_of_atoms": 0.75, "formation_energy_eV_per_atom": -2.655, "structure_is_from": "the Materials Project"}, {"formula": "HgO", "space_group": "Pnma", "share_of_atoms": 0.25, "formation_energy_eV_per_atom": -0.403, "structure_is_from": "the Materials Project"}], "energy_above_that_mixture_meV_per_atom": 54}, "notes_on_the_results": {"notes": ["Through its 4 O, Hg shares corners with 4 Ti. Through its 4 O, Ti shares corners with 4 Hg. That count leaves out K.", "The formation energy is relative to bcc K, solid Hg, ω-Ti (lower in r²SCAN than its usual form) and O₂ molecules.", "No moments survive from a start with parallel spins.", "The band gap is indirect, from a point near k = (0.95, 0, −0.26) to Γ. The least direct gap lies at the zone-boundary point k = (0, 1, 0). Here k is in the reciprocal axes of the conventional cell."]}, "run_times": {"relaxation_and_ground_state": ["The learned potential PET-MAD, first guess at the structure, which DFT may not use (8 atoms): 14 s on 4 vCPUs (Intel Xeon).", "r²SCAN single point, 3 runs (8 atoms): from 8 s (48 k-points) to 28 s (294 k-points) on 4 vCPUs (Intel Xeon), summing to 62 s.", "r²SCAN relaxation (8 atoms, 4×4×4 k-mesh, 6 steps): 20 s on 4 vCPUs (Intel Xeon).", "r²SCAN single point with band energies, 3 runs (8 atoms, 4×4×4 k-mesh): from 11 s (bands at 15 k-points) to 29 s (bands at 133 k-points) on 4 vCPUs (Intel Xeon), summing to 62 s.", "r²SCAN+SOC single point with band energies (8 atoms, 48 k-points, bands at 12 k-points): 23 s on 4 vCPUs (Intel Xeon).", "Together these used 12 vCPU-minutes."]}}